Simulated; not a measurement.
{"formula": "YRh4B4", "space_group": "P4_2/nmc", "property": "vacancy", "of": {"defect": "B vacancy", "charge": 0}, "method": {"name": "r²SCAN supercell, relaxed in a fixed cell", "program": "dft", "known_error": "In 25 pure metals the vacancy's energy was 0.3 eV from the measured one on average and up to 1.1 eV off; no alloy or metallic compound was checked, and of magnetic compounds only two oxides, whose O vacancies were 0.3 and 0.9 eV too high."}, "notes": ["It is in a supercell of 72 atoms that repeats every 10.6 Å.", "In the compound the chemical potential of B is at most its element's, and wherever it is lower, the vacancy costs less by as much.", "The remaining notes are on the crystal's structure and ground state.", "A real form can lie above another if it is made at high pressure or temperature. DFT can also misrank two forms, as r²SCAN puts rutile above anatase, and hcp Co above bcc."], "caution": "The crystal's structure or ground state is in some doubt; see the notes after the results.", "structure": {"origin_choice": 2, "cell": {"a": 5.309, "c": 7.416}, "sites": [["Y", "2a", 0.75, 0.25, 0.75], ["Rh", "8g", 0.25, 0.5016, 0.6047], ["B", "8g", 0.25, 0.0799, 0.9003]], "relaxed_in": "r²SCAN", "starting_structure": "a measured one from the Crystallography Open Database"}, "values": {"formation_energy_with_its_atom_put_in_its_element_eV": 0.86, "the_same_with_no_atom_moved_eV": 1.1, "element_as": "α-rhombohedral B (space group R-3m)", "change_of_net_moment_muB": 0.0}, "ground_state": {"method": "r²SCAN", "program": "dft", "energy_above_hull_meV_per_atom": 19, "magnetic_order": "none"}, "notes_on_the_results": {"notes": ["Relaxing moves the nearest atom, B, by 0.12 Å inwards.", "A learned potential (PET-OMat) gave DFT its first guess, and found no other low minimum by pushing the atoms around this vacancy.", "The remaining notes are on the crystal's structure and ground state.", "Another structure of this formula, one built by analogy with a form of YIr₄B₄, in space group P4_2/n, lies 13 meV per atom below the crystal."]}, "run_times": {"this_property": ["The learned potential PET-OMat, relaxations of a supercell with a vacancy (71 atoms, 1 defect position): 33 s on 16 vCPUs (Intel Xeon).", "r²SCAN relaxation in a fixed cell, 2 runs (3×3×3 k-mesh, 5 steps): 55 s (72 atoms) and 58 s (71 atoms) on 16 vCPUs (AMD EPYC).", "r²SCAN single point, 5 runs: from 14 s (18 atoms, 768 k-points) to 2.9 min (71 atoms, 192 k-points) on 16 vCPUs (AMD EPYC), summing to 6.0 min.", "r²SCAN single point (18 atoms, 108 k-points): 27 s on 4 vCPUs (AMD EPYC).", "Together these used 2.3 vCPU-hours.", "Its runs, timed or not, include those on the perfect crystal, but not any shared ones behind its element's energy."]}}